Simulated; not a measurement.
{"formula": "CeRh2Si", "space_group": "Cmcm", "property": "magnetic moments under pressure", "method": {"name": "r²SCAN, from cells of slightly less and more volume with the shape and atoms relaxed, at 0 K", "program": "dft", "known_error": "In our tests of r²SCAN on three strongly magnetic metals, the net moment's fall with pressure was within 12% of the measured one in two of them, but three times too small in YFe₂, and in 29 crystals whose d ln m/d ln V was 1 or more, another meta-GGA found no magnetic order in half, and typically differed by a factor of two in the rest."}, "notes": ["The remaining notes are on the crystal's structure and ground state.", "r²SCAN leaves the 4f electron of trivalent Ce at the Fermi level, which can make an insulator a metal. A partly filled 4f shell has several states in r²SCAN, and a calculation can end in one that is up to 0.1 eV per atom above the lowest.", "r²SCAN can give a metal moments that are too large, or that the real one lacks, and can choose the wrong order."], "structure": {"cell": {"a": 4.009, "b": 18.05, "c": 4.033}, "sites": [["Ce", "4c", 0, 0.0983, 0.25], ["Rh", "4c", 0, 0.4509, 0.25], ["Rh", "4c", 0, 0.7502, 0.25], ["Si", "4c", 0, 0.3202, 0.25]], "relaxed_in": "r²SCAN", "starting_structure": "a measured one from the Crystallography Open Database"}, "values": {"log_moment_slope_with_log_volume": 1.62, "hydrostatic_bulk_modulus_GPa": 137}, "ground_state": {"method": "r²SCAN", "program": "dft", "energy_above_hull_meV_per_atom": 0, "magnetic_order": "ferromagnetic"}, "notes_on_the_results": {"notes": ["With 2% less and more volume (steps of 0.02 in ln V), and the shape and atoms relaxed, in the same magnetic order, the pressure changes by +2.86 and −2.61 GPa, which is a bulk modulus of 137 GPa. Each 1% of volume changes a by 0.39%, b by 0.31% and c by 0.30%.", "The integral of the spin density's size, which is 0.24 μB per atom, changes by −3.40% when squeezed and by +3.10% when stretched, so d ln m/d ln V is 1.62. The net moment changes by −0.031 and +0.029 μB per formula unit."]}, "run_times": {"this_property": ["r²SCAN relaxation in a fixed cell, 8 runs (8 atoms, 576 k-points, spin-polarised): from 2.0 min (3 steps) to 2.8 min (4 steps) on 16 vCPUs (AMD EPYC), summing to 19 min."]}}